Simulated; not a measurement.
{"formula": "C16H10N4", "space_group": "C2", "property": "band gap under pressure", "method": {"name": "r²SCAN+rVV10, from cells of slightly less and more volume with the shape and atoms relaxed, at 0 K", "program": "dft", "known_error": "In our tests of r²SCAN on nine mostly stiff crystals without moments, the gap's dE/d ln V was on average 1.0 eV from the measured one and its dE/dP 7 meV per GPa, though a soft crystal's error per GPa can be many times that."}, "notes": ["Its molecules, chains or layers are only weakly bound to one another, so the modulus, and any slope per GPa, is rough.", "The remaining notes are on the crystal's structure and ground state.", "In a crystal of molecules, the gap in r²SCAN+rVV10 was typically 35 to 45% narrower than by G₀W₀ in our tests."], "structure": {"cell": {"a": 22.183, "b": 3.778, "c": 6.871, "beta": 105.51}, "sites": [["C", "4c", 0.0287, 0, 0.4635], ["C", "4c", 0.0746, 0.149, 0.214], ["C", "4c", 0.0874, 0.8805, 0.5857], ["C", "4c", 0.0974, 0.7232, 0.7783], ["C", "4c", 0.139, 0.9217, 0.5005], ["C", "4c", 0.1562, 0.6141, 0.8824], ["C", "4c", 0.1989, 0.8107, 0.6119], ["C", "4c", 0.2071, 0.6577, 0.798], ["H", "4c", 0.058, 0.6867, 0.8407], ["H", "4c", 0.0673, 0.2493, 0.0613], ["H", "4c", 0.1636, 0.4931, 0.0301], ["H", "4c", 0.2378, 0.8444, 0.5464], ["H", "4c", 0.2533, 0.5672, 0.8798], ["N", "4c", 0.0224, 0.1273, 0.2797], ["N", "4c", 0.1318, 0.0614, 0.3132]], "relaxed_in": "r²SCAN+rVV10", "starting_structure": "a measured one from the Crystallography Open Database"}, "values": {"gap_slope_with_pressure_meV_per_GPa": -127, "gap_slope_with_log_volume_eV": 1.8, "least_direct_gap_slope_with_log_volume_eV": 1.8, "hydrostatic_bulk_modulus_GPa": 14.2}, "ground_state": {"method": "r²SCAN+rVV10", "program": "dft", "energy_above_hull_meV_per_atom": 223, "band_gap_eV": 2.46, "magnetic_order": "none"}, "notes_on_the_results": {"notes": ["With 2% less and more volume (steps of 0.02 in ln V), and the shape and atoms relaxed, the pressure changes by +0.31 and −0.26 GPa, which is a bulk modulus of 14.2 GPa. Each 1% of volume changes a by 0.20%, b by 0.60% and c by 0.21%, and the angles too.", "The r²SCAN+rVV10 gap changes by −36 meV when squeezed and by +35 meV when stretched, so dE/d ln V is 1.80 eV and dE/dP is −127.0 meV per GPa.", "The gap stays direct, so the least direct gap has nearly the same slope.", "The remaining notes are on the crystal's structure and ground state.", "Its volume ends 6% smaller than in the measured structure from which it began. The calculation leaves out thermal and zero-point expansion."]}, "run_times": {"this_property": ["r²SCAN+rVV10 relaxation in a fixed cell, 7 runs (30 atoms, 160 k-points): from 29 s (1 step) to 74 s (9 steps) on 16 vCPUs (Intel Xeon), summing to 5.8 min.", "r²SCAN+rVV10 single point with band energies, 3 runs (30 atoms, 36 k-points): from 11 s (bands at 43 k-points) to 11 s (bands at 40 k-points) on 16 vCPUs (Intel Xeon), summing to 33 s.", "Together these used 1.7 vCPU-hours."]}}